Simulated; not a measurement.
{"formula": "CaOs4Si2", "space_group": "Cmmm", "property": "Mössbauer parameters", "of": {"nucleus": "189Os"}, "method": {"name": "r²SCAN", "program": "dft", "known_error": "These runs use's own PAW data, which differ from the ground state's."}, "notes": ["The parameters are for atoms at rest. Velocities are for the γ ray of 36.2 keV. The coupling is eQVzz, for the ground level's tabulated quadrupole moment Q of +860 mb (Stone, IAEA, INDC(NDS)-0833, 2021). A site's number counts its element's sites in the structure's order.", "The isomer shift is against a source of ¹⁸⁹Ir, from the density at the nucleus by a straight line that is fitted to the measured shifts of 5 sites. So few sites, none of them in an alloy, make the known error itself unsure, and three of them are complex ions, which we calculated in salts of our own choice. We haven't compared this nucleus's calculated couplings with measured ones.", "Spin–orbit coupling is left out, which can move the gradients at and beside Os. In our tests it moved some heavy elements' by next to nothing, and Bi's in Bi₂Se₃ by over half."], "structure": {"cell": {"a": 3.977, "b": 14.144, "c": 3.952}, "sites": [["Ca", "2a", 0, 0, 0], ["Os", "4i", 0, 0.3083, 0], ["Os", "4j", 0, 0.1877, 0.5], ["Si", "4j", 0, 0.4142, 0.5]], "relaxed_in": "r²SCAN", "starting_structure": "a calculated one from the Alexandria database"}, "values": {"sites": {"Os1": {"isomer_shift_mm_per_s": -0.53, "quadrupole_coupling_mm_per_s": 5.02, "Vzz_1e21_V_per_m2": 7.05, "asymmetry": 0.33, "Vzz_axis": "along a"}, "Os2": {"isomer_shift_mm_per_s": -0.32, "quadrupole_coupling_mm_per_s": 5.72, "Vzz_1e21_V_per_m2": 8.04, "asymmetry": 0.73, "Vzz_axis": "along c"}}, "mean_isomer_shift_mm_per_s": -0.42}, "ground_state": {"method": "r²SCAN", "program": "dft", "energy_above_hull_meV_per_atom": 0, "magnetic_order": "none"}, "notes_on_the_results": {"notes": ["By Löwdin's projections in the DFT code, Os1's d orbitals hold 6.93 electrons, and dxy + dx²−y² − (dxz + dyz)/2 − dz² is +0.08, with z along the axis of Vzz; Os2's d orbitals hold 7.01 electrons, and dxy + dx²−y² − (dxz + dyz)/2 − dz² is +0.08, with z along the axis of Vzz. These counts move charge from anions to cations, so they compare only between sites with like neighbours, and to about 0.03 electron. A positive imbalance makes Vzz more positive, but uneven p orbitals, which aren't counted, often outweigh it."]}, "run_times": {"this_property": ["r²SCAN single point with electric field gradients (7 atoms, 3,528 k-points): 90 s on 4 vCPUs (Intel Xeon).", "r²SCAN single point with electric field gradients on a coarser k-mesh as a check (7 atoms, 1,728 k-points): 55 s on 4 vCPUs (Intel Xeon).", "r²SCAN single point (7 atoms, 800 k-points): 35 s on 4 vCPUs (Intel Xeon).", "Together these used 12 vCPU-minutes."]}}